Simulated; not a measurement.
{"formula": "FeRh5Ga2", "space_group": "I4/mmm", "property": "orbital make-up of the electronic states", "method": {"name": "r²SCAN, with Löwdin's projections of the states", "program": "our DFT code", "known_error": "In our tests on 61 crystals, our DFT code and VASP agreed within 0.05 eV on a centre and 1 point on a share nine times in ten, but another choice of orbitals often changes a share by 10 to 60% of itself, and typically moves a centre by 0.1 eV, or by 0.3 for an early metal's d and 0.7 for a metal's p."}, "notes": ["Our DFT code projects the states on free atoms' orbitals, made orthogonal by Löwdin's method, and our own script averages over energy, so counts and shares are approximate.", "A shell's centre is the mean energy of the middle 80% of its filled states, over all its element's atoms, and its marks are the means around their 10% and 90% points. Its count includes its share of the bonds, so a formally empty shell has one too.", "Energies are from the Fermi level, and states are counted down to −12 eV, or −17 for Ga 4s and Ga 4p. A shell may have gaps between its marks, so its centre is a mean and needn't be a level. Weight in a distant band can pull a mark far out, and the centre too.", "Densities of states are of both spins, and are converged to about 5%, except beside narrow peaks and in dips. Those at the Fermi level are averaged over about 0.1 eV, so beside a steep edge they take in its tail.", "The rest of the states lies in shells that aren't named, such as most elements' outer s, or in no orbital, as between the atoms. Most metals' empty p shells aren't projected on, so their neighbours' counts and shares take in part of that weight.", "The remaining notes are on the crystal's structure and ground state.", "r²SCAN puts the magnetic metals Cr, Fe and Co too low in energy beside many of their compounds, so one that has been made can seem unstable, most of all where that element is among its competing phases.", "r²SCAN can give a metal moments that are too large, or that the real one lacks, and can choose the wrong order."], "caution": "The crystal's structure or ground state is in some doubt; see the notes after the results.", "values": {"filled_shells": {"Fe 3d": {"electrons_per_atom": 6.4, "centre_eV": -3.73, "lower_mark_eV": -5.3, "upper_mark_eV": -1.1}, "Rh 4d": {"electrons_per_atom": 8.3, "centre_eV": -2.76, "lower_mark_eV": -5.1, "upper_mark_eV": -0.8}, "Ga 4s": {"electrons_per_atom": 1.0, "centre_eV": -7.73, "lower_mark_eV": -10.2, "upper_mark_eV": -3.0}, "Ga 4p": {"electrons_per_atom": 2.1, "centre_eV": -4.5, "lower_mark_eV": -8.4, "upper_mark_eV": -1.3}}, "states_at_the_fermi_level_per_eV_per_atom": 0.65, "mean_states_per_eV_per_atom_in_ranges_from_the_fermi_level": {"−1.5 to 0 eV": 1.06, "−0.3 to 0 eV": 0.49, "0 to 0.3 eV": 0.62, "0 to 1.5 eV": 0.68}, "shares_at_the_fermi_level_percent": {"Rh 4d": 80, "Fe 3d": 8, "Ga 4p": 5, "Ga 4s": 1, "the rest": 6}, "states_at_the_fermi_level_per_eV_per_atom_of_its_element": {"Fe 3d": 0.4, "Rh 4d": 0.82, "Ga 4s": 0.035, "Ga 4p": 0.13}}, "structure": {"cell": {"a": 3.991, "c": 13.653}, "sites": [["Fe", "2a", 0, 0, 0], ["Rh", "2b", 0, 0, 0.5], ["Rh", "8g", 0, 0.5, 0.1311], ["Ga", "4e", 0, 0, 0.2491]], "relaxed_in": "r²SCAN", "starting_structure": "a calculated one from the Alexandria database"}, "ground_state": {"method": "r²SCAN", "program": "our DFT code", "energy_above_hull_meV_per_atom": 77, "magnetic_order": "ferromagnetic", "kind_of_order_is_decided_in_this_method": false}, "notes_on_the_results": {"notes": ["Within 1.5 eV of the Fermi level the density of states, per eV and atom and averaged over about 0.1 eV, is highest (1.41) at −1.25 eV. Within 1.5 eV of the Fermi level it is lowest (0.47) at −0.20 eV.", "The remaining notes are on the crystal's structure and ground state.", "The magnetic order is undecided, since the lowest states are too close to rank with confidence."]}, "run_times": {"this_property": ["Our DFT code, r²SCAN single point with density of states (8 atoms, 9×9×9 k-mesh, 17×17×17 k-mesh for the density of states, spin-polarised): 65 s on 16 vCPUs (Intel Xeon)."]}}